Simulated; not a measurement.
{"formula": "ZnInAsTe", "space_group": "R3m", "property": "quasiparticle band gap", "method": {"name": "G₀W₀ from r²SCAN, without phonons or spin–orbit coupling, but for the values that name the coupling", "program": "dft", "known_error": "In our tests on 16 semiconductors with heavy atoms, none an oxide, G₀W₀ from r²SCAN missed the measured band gap by 0.2 eV on average without spin–orbit coupling, and by 0.13 with it."}, "notes": ["For the gap with spin–orbit coupling, each band edge is moved as the coupling moves it in r²SCAN.", "The DFT code gives the quasiparticle levels, and our own scripts extrapolate them in plane waves and k-points and interpolate them onto a denser mesh of k-points."], "structure": {"cell": {"a": 4.303, "c": 21.095}, "sites": [["Zn", "3a", 0, 0, 0], ["In", "3a", 0, 0, 0.4875], ["As", "3a", 0, 0, 0.1149], ["Te", "3a", 0, 0, 0.6227]], "relaxed_in": "r²SCAN+rVV10", "starting_structure": "a calculated one, made by putting other elements into a structure from the Materials Project or the Crystallography Open Database and relaxing it with the learned potential PET-OMat"}, "values": {"band_gap_eV": 1.12, "gap_type": "direct", "valence_top_at": "Γ", "conduction_bottom_at": "Γ", "least_direct_gap_eV": 1.12, "numerical_error_eV": 0.06, "quasiparticle_weight_at_valence_top": 0.76, "quasiparticle_weight_at_conduction_bottom": 0.78, "gap_between_the_same_states_in_r²SCAN_eV": 0.68, "gap_between_the_same_states_with_bare_exchange_eV": 5.4, "band_gap_with_spin_orbit_eV": 0.94, "least_direct_gap_with_spin_orbit_eV": 0.94}, "ground_state": {"method": "r²SCAN+rVV10", "program": "dft", "energy_above_hull_meV_per_atom": 10, "band_gap_eV": 0.66, "band_gap_with_spin_orbit_eV": 0.47, "magnetic_order": "none"}, "notes_on_the_results": {"notes": ["G₀W₀ starts from r²SCAN without rVV10, whose gap on this structure is 0.68 eV.", "On 256 k-points, with the screening and the empty bands cut off at 100 eV, G₀W₀'s gap is an unconverged 1.11 eV. Extrapolating the mesh, from 108 and 256 points, changes that by +0.03 eV. Extrapolating the basis, by runs with harder PAW files and cutoffs of up to 400 eV on a coarser mesh, and by a remainder that is fitted to higher cutoffs in small cells, changes it by −0.02 eV. The numerical error is about ±0.06 eV, mostly from the basis."]}, "run_times": {"this_property": ["G₀W₀@r²SCAN quasiparticle energies with their ground state, 6 runs (4 atoms): from 5 s (4 k-points, 284 bands, 100 eV screening cutoff) to 42 s (4 k-points, 2,084 bands, 400 eV screening cutoff) on 4 vCPUs (Intel Xeon), summing to 1.9 min.", "G₀W₀@r²SCAN quasiparticle energies with their ground state (4 atoms, 256 k-points, 284 bands, 100 eV screening cutoff): 26 s on 16 vCPUs (AMD EPYC).", "r²SCAN+rVV10 single point with band energies, 2 runs (4 atoms, 196 k-points): 4 s (bands at 23 k-points) and 10 s (bands at 22 k-points) on 4 vCPUs.", "r²SCAN single point, 2 runs (4 atoms): 5 s (108 k-points) and 6 s (392 k-points) on 4 vCPUs.", "r²SCAN single point with band energies, 4 runs (4 atoms, 196 k-points): from 8 s (bands at 12 k-points) to 19 s (bands at 150 k-points) on 4 vCPUs (Intel Xeon), summing to 45 s.", "r²SCAN+SOC single point with band energies (4 atoms, 196 k-points, with a search for the band edges over many further k-points): 23 s on 4 vCPUs (Intel Xeon 6975P-C).", "Together these used 21 vCPU-minutes."]}}